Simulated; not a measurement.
{"formula": "Ti3AgN", "space_group": "Cmcm", "property": "electric field gradients and quadrupole couplings", "method": {"name": "r²SCAN", "program": "dft", "known_error": "In our tests on 74 crystals, 83 quadrupole couplings of various elements lay typically 10% from the measured ones, and within 25% four times in five, though small ones can be far off."}, "notes": ["The gradients are for atoms at rest. Vzz is the tensor's principal value of largest size. A coupling is the size of eQVzz/h, for the isotope's tabulated quadrupole moment Q (Stone, IAEA, INDC(NDS)-0833, 2021). A site's number counts its element's sites in the structure's order."], "caution": "Some of these results are doubtful; see the notes after them.", "structure": {"cell": {"a": 3.056, "b": 11.126, "c": 8.372}, "sites": [["Ti", "4c", 0, 0.036, 0.25], ["Ti", "8f", 0, 0.381, 0.0435], ["Ag", "4c", 0, 0.7459, 0.25], ["N", "4a", 0, 0, 0]], "relaxed_in": "r²SCAN", "starting_structure": "a guess, made by putting other elements into a structure that a learned potential had relaxed, and scaling its cell"}, "values": {"sites": {"Ti1": {"Vzz_1e21_V_per_m2": 4.8, "asymmetry": 0.31, "isotope": "49Ti", "quadrupole_coupling_size_MHz": 28.7, "highest_NQR_line_MHz": 6.08}, "Ti2": {"Vzz_1e21_V_per_m2": 3.21, "asymmetry": 0.34, "isotope": "49Ti", "quadrupole_coupling_size_MHz": 19.2, "highest_NQR_line_MHz": 4.06}, "Ag": {"Vzz_1e21_V_per_m2": 7.36, "asymmetry": 0.01}, "N": {"Vzz_1e21_V_per_m2": 0.49, "asymmetry": 0.05, "Vzz_axis": "along c (towards a neighbouring Ti)", "isotope": "14N", "quadrupole_coupling_size_MHz": 0.245, "highest_NQR_line_MHz": 0.187}}}, "ground_state": {"method": "r²SCAN", "program": "dft", "energy_above_hull_meV_per_atom": 58, "magnetic_order": "none"}, "notes_on_the_results": {"notes": ["By Löwdin's projections, N's p orbital along the axis of Vzz holds 1.42 electrons, and the two across it 1.43 each on average. These counts move charge from anions to cations, so they compare only between sites with like neighbours, and to about 0.03 electron. In our tests an imbalance of under 0.2 electron followed the gradient poorly.", "At Ti1, Ti2 and Ag, a coarser mesh of k-points may change the gradient by up to a quarter, or by 0.04 × 10²¹ V/m² where it is small."]}, "run_times": {"this_property": ["r²SCAN single point with electric field gradients, 2 runs (10 atoms): 16 s (1,500 k-points) and 22 s (2,880 k-points) on 16 vCPUs.", "r²SCAN single point (10 atoms, 648 k-points): 28 s on 4 vCPUs (AMD EPYC).", "Together these used 12 vCPU-minutes."]}}